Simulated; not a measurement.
{"formula": "VNi4Pd3", "space_group": "I4/mmm", "property": "electric field gradients and quadrupole couplings", "method": {"name": "r²SCAN", "program": "our DFT code", "known_error": "In our tests on 74 crystals, none a known magnet or with a U, 83 quadrupole couplings lay typically 10% from the measured ones, but small ones can be far off, and in four salts with nearly degenerate d orbitals Fe's Mössbauer splittings were mostly 1.6 to 3 times too large."}, "notes": ["The gradients are for atoms at rest. Vzz is the tensor's principal value of largest size. A coupling is the size of eQVzz/h, for the isotope's tabulated quadrupole moment Q (Stone, IAEA, INDC(NDS)-0833, 2021). A site's number counts its element's sites in the structure's order.", "The gradient at Ni is less sure than the known error says. In our repeats of gradients over 0.3 × 10²¹ V/m² that passed our other checks, our DFT code's and VASP's sizes differed by over a quarter at 17 of 48 sites of Ni and 12 of 44 of Ir, against 4% of all others.", "The gradients are those of the magnetic state, whose order, uneven filling of the orbitals or slight distortion can give a site a gradient or an asymmetry that the structure's symmetry forbids. Where it makes a site's atoms differ, the largest is given. An NQR line leaves out the hyperfine field of that order, which would split it."], "caution": "Some of these results are doubtful; see the notes after them.", "values": {"sites": {"V": {"Vzz_1e21_V_per_m2": 0.24, "asymmetry": 0.0, "Vzz_axis": "along c", "isotope": "51V", "quadrupole_coupling_size_MHz": 0.298, "highest_NQR_line_MHz": 0.064}, "Ni": {"Vzz_1e21_V_per_m2": -2.3, "asymmetry": 0.11, "isotope": "61Ni", "quadrupole_coupling_size_MHz": 9.0, "highest_NQR_line_MHz": 4.51}, "Pd1": {"Vzz_1e21_V_per_m2": -4.54, "asymmetry": 0.0, "isotope": "105Pd", "quadrupole_coupling_size_MHz": 72.4, "highest_NQR_line_MHz": 21.7}, "Pd2": {"Vzz_1e21_V_per_m2": 1.22, "asymmetry": 0.0, "isotope": "105Pd", "quadrupole_coupling_size_MHz": 19.4, "highest_NQR_line_MHz": 5.83}}}, "structure": {"cell": {"a": 3.752, "c": 14.116}, "sites": [["V", "2a", 0, 0, 0], ["Ni", "8g", 0, 0.5, 0.1196], ["Pd", "2b", 0, 0, 0.5], ["Pd", "4e", 0, 0, 0.2516]], "relaxed_in": "r²SCAN", "starting_structure": "a calculated one from the Alexandria database"}, "ground_state": {"method": "r²SCAN", "program": "our DFT code", "energy_above_hull_meV_per_atom": 86, "magnetic_order": "ferrimagnetic"}, "notes_on_the_results": {"notes": ["By Löwdin's projections, V's d orbitals hold 3.85 electrons, and dxy + dx²−y² − (dxz + dyz)/2 − dz² is −0.05, with z along the axis of Vzz. These counts move charge from anions to cations, so they compare only between sites with like neighbours, and to about 0.03 electron. A positive imbalance makes Vzz more positive, but uneven p orbitals, which aren't counted, often outweigh it.", "The gradient at Pd1 and Pd2 is what is left of large parts that cancel. In our repeats of gradients over 0.3 × 10²¹ V/m² that passed our other checks, our DFT code's and VASP's sizes differed by over a quarter at 3 of 36 sites of Pd and 12 of 55 of Pt.", "At Ni, Pd1 and Pd2, a coarser mesh of k-points may change the gradient by up to a quarter, or by 0.04 × 10²¹ V/m² where it is small.", "The remaining notes are on the crystal's structure and ground state.", "DFT often gives a metal weak moments that the real one lacks, so this one's may not be real."]}, "run_times": {"this_property": ["Our DFT code, r²SCAN single point with electric field gradients, 2 runs (8 atoms, spin-polarised): 40 s (1,944 k-points) and 66 s (4,096 k-points) on 16 vCPUs (AMD EPYC).", "Our DFT code, r²SCAN single point (8 atoms, 1,125 k-points, spin-polarised): 3.4 min on 4 vCPUs (Intel Xeon).", "Together these used 42 vCPU-minutes."]}}